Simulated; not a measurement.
{"formula": "Sr2NiMoO6", "space_group": "I4/m", "property": "infrared spectrum", "method": {"name": "PBEsol+U (U = 4.38 eV on Mo and 6.2 eV on Ni), from the harmonic vibrations at Γ and the Born charges", "program": "dft", "known_error": "In our tests of r²SCAN on 200 measured infrared and Raman lines of 41 crystals, half of the frequencies were within 1.6% and nine in ten within 7%, soft ones worst, but no intensity was compared with a measurement; none of those tests was in PBEsol+U."}, "notes": ["By symmetry, the optical modes are 3Ag + 3Bg + 3Eg, seen in Raman spectra alone; 4Au + 5Eu, seen in infrared spectra alone; and Bu, seen in neither.", "The magnetic order has less symmetry than the atoms, and the modes are averaged over its domains, so any splitting that it causes is left out.", "The lines are at their harmonic, transverse frequencies. Stability away from Γ wasn't calculated. Only some are described one by one, mostly the strongest. Intensities are areas, averaged over directions and for a mole of the formula as it's written. A relative one has the largest as 100, and is null where symmetry forbids the line. Brackets give the direction of the field that is absorbed. Only the main shares of the kinetic energy are given. A line with no motion named may still stretch bonds.", "The remaining notes are on the crystal's structure and ground state.", "In our tests on oxides of divalent Mn or Ni, the gap in r²SCAN with a U was mostly too narrow, by up to 1.8 eV.", "r²SCAN+U can choose the wrong magnetic order, or give one to a crystal that really has none."], "caution": "Some of these results are doubtful; see the notes after them.", "values": {"infrared_active_lines": 9, "strongest_line_cm-1": 602, "its_intensity_km_per_mol": 3517, "total_intensity_km_per_mol": 11390, "highest_polar_longitudinal_frequency_cm-1": 752, "lines": [{"frequency_cm-1": 24, "symmetry": "Eg", "relative_intensity": null, "raman_active": true, "kinetic_energy": "O 90%"}, {"frequency_cm-1": 131, "symmetry": "Eu (⊥ c)", "relative_intensity": 20, "raman_active": false, "kinetic_energy": "Sr 58%, O 21%"}, {"frequency_cm-1": 241, "symmetry": "Eu (⊥ c)", "relative_intensity": 21, "raman_active": false, "kinetic_energy": "O 70%, Ni 29%"}, {"frequency_cm-1": 258, "symmetry": "Au (∥ c)", "relative_intensity": 16, "raman_active": false, "kinetic_energy": "Ni 71%, O 21%"}, {"frequency_cm-1": 265, "symmetry": "Eu (⊥ c)", "relative_intensity": 15, "raman_active": false, "kinetic_energy": "O 50%, Ni 44%"}, {"frequency_cm-1": 338, "symmetry": "Eu (⊥ c)", "relative_intensity": 60, "raman_active": false, "kinetic_energy": "Mo 54%, O 42%"}, {"frequency_cm-1": 339, "symmetry": "Au (∥ c)", "relative_intensity": 40, "raman_active": false, "kinetic_energy": "Mo 50%, O 48%"}, {"frequency_cm-1": 602, "symmetry": "Eu (⊥ c)", "relative_intensity": 100, "raman_active": false, "kinetic_energy": "O 93%", "motion": "stretches Mo–O"}, {"frequency_cm-1": 604, "symmetry": "Au (∥ c)", "relative_intensity": 46, "raman_active": false, "kinetic_energy": "O 94%", "motion": "stretches Mo–O"}, {"frequency_cm-1": 812, "symmetry": "Ag", "relative_intensity": null, "raman_active": true, "kinetic_energy": "O 100%", "motion": "stretches Mo–O"}], "all_absorbing_lines_cm-1": [131, 161, 241, 258, 265, 338, 339, 602, 604], "their_relative_intensities": [20, 7, 21, 16, 15, 60, 40, 100, 46]}, "structure": {"cell": {"a": 5.541, "c": 7.948}, "sites": [["Sr", "4d", 0, 0.5, 0.25], ["Ni", "2a", 0, 0, 0], ["Mo", "2b", 0, 0, 0.5], ["O", "4e", 0, 0, 0.2589], ["O", "8h", 0.2228, 0.2949, 0]], "relaxed_in": "r²SCAN+U (U = 2.4 eV on Ni and 2.7 eV on Mo)", "starting_structure": "a measured one from the Crystallography Open Database"}, "ground_state": {"method": "r²SCAN+U", "program": "dft", "energy_above_hull_meV_per_atom": 0, "magnetic_order": "antiferromagnetic"}, "notes_on_the_results": {"notes": ["Perturbation theory here doesn't take r²SCAN+U with spin, so the crystal was relaxed again in PBEsol+U, with a U of 4.38 eV on Mo and 6.2 eV on Ni. These results are for that crystal, and the structure that is given is the one from which it began. The new cell is 1.1% smaller, and its gap on the k-mesh is 2.53 eV.", "The Born charges, as means over directions and each element's atoms, are 2.60 for Sr, 2.69 for Ni, 7.53 for Mo and −2.57 for O.", "The lowest vibration at Γ, at 24 cm⁻¹, is too near zero to tell whether the crystal would distort."]}, "run_times": {"this_property": ["PBEsol+U single point (20 atoms, 32 k-points, spin-polarised): 21 s on 4 vCPUs (AMD EPYC).", "PBEsol+U single point (20 atoms, 168 k-points, spin-polarised): 45 s on 16 vCPUs (AMD EPYC).", "PBEsol+U relaxation (20 atoms, 32 k-points, spin-polarised, 9 steps): 70 s on 16 vCPUs (AMD EPYC).", "PBEsol+U single point with band energies, 2 runs (20 atoms, 168 k-points, spin-polarised): 33 s (bands at 21 k-points) and 51 s (bands at 133 k-points) on 16 vCPUs (AMD EPYC).", "PBEsol+U DFPT Γ-point phonons, permittivity and Born charges with their ground state (20 atoms, 75 k-points, 144-point k-mesh for the field's response in a reduced basis, spin-polarised): 28 min on 16 vCPUs (AMD EPYC).", "Together these used 8.3 vCPU-hours."]}}